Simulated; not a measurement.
{"formula": "TaMo4", "space_group": "I4/mmm", "property": "orbital make-up of the electronic states", "method": {"name": "r²SCAN, with Löwdin's projections of the states", "program": "our DFT code", "known_error": "In our tests on 61 crystals, our DFT code and VASP agreed within 0.05 eV on a centre and 1 point on a share nine times in ten, but another choice of orbitals often changes a share by 10 to 60% of itself, and typically moves a centre by 0.1 eV, or by 0.3 for an early metal's d and 0.7 for a metal's p."}, "notes": ["Our DFT code projects the states on free atoms' orbitals, made orthogonal by Löwdin's method, and our own script averages over energy, so counts and shares are approximate.", "A shell's centre is the mean energy of the middle 80% of its filled states, over all its element's atoms, and its marks are the means around their 10% and 90% points. Its count includes its share of the bonds, so a formally empty shell has one too.", "Energies are from the Fermi level, and states are counted down to −17 eV. A shell may have gaps between its marks, so its centre is a mean and needn't be a level. Weight in a distant band can pull a mark far out, and the centre too.", "Densities of states are of both spins, and are converged to about 5%, except beside narrow peaks and in dips. Those at the Fermi level are averaged over about 0.1 eV, so beside a steep edge they take in its tail.", "The rest of the states lies in shells that aren't named, such as most elements' outer s, or in no orbital, as between the atoms. Most metals' empty p shells aren't projected on, so their neighbours' counts and shares take in part of that weight.", "These states are calculated without spin–orbit coupling, which would split Ta 5d."], "structure": {"cell": {"a": 3.172, "c": 15.969}, "sites": [["Ta", "2a", 0, 0, 0], ["Mo", "4e", 0, 0, 0.1994], ["Mo", "4e", 0, 0, 0.3963]], "relaxed_in": "r²SCAN", "starting_structure": "a calculated one from the Alexandria database"}, "values": {"filled_shells": {"Ta 5d": {"electrons_per_atom": 3.8, "centre_eV": -2.56, "lower_mark_eV": -4.5, "upper_mark_eV": -0.9}, "Mo 4d": {"electrons_per_atom": 5.2, "centre_eV": -2.73, "lower_mark_eV": -4.6, "upper_mark_eV": -1.0}}, "states_at_the_fermi_level_per_eV_per_atom": 0.37, "mean_states_per_eV_per_atom_in_ranges_from_the_fermi_level": {"−1.5 to 0 eV": 0.81, "−0.3 to 0 eV": 0.35, "0 to 0.3 eV": 0.46, "0 to 1.5 eV": 0.76}, "shares_at_the_fermi_level_percent": {"Mo 4d": 65, "Ta 5d": 16, "the rest": 19}, "states_at_the_fermi_level_per_eV_per_atom_of_its_element": {"Ta 5d": 0.3, "Mo 4d": 0.3}}, "ground_state": {"method": "r²SCAN", "program": "our DFT code", "energy_above_hull_meV_per_atom": 0, "magnetic_order": "none"}, "notes_on_the_results": {"notes": ["Within 1.5 eV of the Fermi level the density of states, per eV and atom and averaged over about 0.1 eV, is highest (1.73) at the lower end of that range. Within 1.5 eV of the Fermi level it is lowest (0.34) at −0.15 eV."]}, "run_times": {"this_property": ["Our DFT code, r²SCAN single point with density of states (5 atoms, 11×11×11 k-mesh, 21×21×21 k-mesh for the density of states): 14 s on 16 vCPUs (AMD EPYC)."]}}